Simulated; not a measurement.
{"series": "Exchange of hydroxide, oxide or water for C₃H₄O₄, to give M(VI) with 2 × malonate, at a net charge of −1", "what_changes": "the element M", "about": "These values are gathered from the members' own records, and the series may have further members that aren't given here. A pair of members is compared in the methods that have both. The methods disagree on it if two put it in opposite orders, each by more than any stated margin, and it's otherwise too close to tell if one is within that margin. Signs are counted likewise. A percentage is null where the mean size is within the margin. Agreement between methods doesn't show that they're right.", "quantities": [{"quantity": "log₁₀ K of exchange, with 12 outer waters", "methods_and_checks": ["Single points in def2-TZVPD and SMD water, with any CCSD(T) in a local approximation (DLPNO) and near its basis limit, on B3LYP-D4's structures and vibrations of the lowest forms that a learned potential proposed, at 25 °C. Any CCSD(T) has ωB97M-V's outer waters. All methods share their arrangements, which scatter by about 6 kJ/mol a solute, so small differences between members may be chance. We found too few measured constants of this sort to check it. As a rough guide, this is the check of our binding constants. Against 553 binding constants that were measured, or follow from measured constants, ωB97M-V's values with 12 outer waters were 2.5 powers of ten off on average (50% of their mean size), with a mean error of +1.8."], "members": [{"member": "Mo", "note": "[MoO₂(C₃H₂O₄)(OH)(H₂O)]⁻ + C₃H₄O₄ ⇌ [MoO₂(C₃H₂O₄)(C₃H₃O₄)(H₂O)]⁻ + H₂O.", "ωB97M-V": -2.8, "PBE0-D3(BJ)": -2.2, "r²SCAN-D4": -3.6}, {"member": "Te", "note": "[Te(C₃H₂O₄)(OH)₅]⁻ + C₃H₄O₄ ⇌ [TeO(C₃H₃O₄)₂(OH)₃]⁻ + H₂O.", "ωB97M-V": -3.7, "PBE0-D3(BJ)": -4.2, "r²SCAN-D4": -3.9}, {"member": "W", "note": "[WO₂(C₃H₂O₄)(OH)(H₂O)]⁻ + C₃H₄O₄ ⇌ [WO₂(C₃H₃O₄)₂(OH)]⁻ + H₂O.", "ωB97M-V": -3.1, "PBE0-D3(BJ)": -4.0, "r²SCAN-D4": -4.7}], "agreement": {"margin": 0.5, "all methods": {"on_each_member's_sign": {"agree": 3, "disagree": 0}, "on_each_pair's_order": {"agree": 0, "disagree": 1, "too_close_to_tell": 2}}, "PBE0-D3(BJ) against ωB97M-V": {"on_each_member's_sign": {"agree": 3, "disagree": 0}, "on_each_pair's_order": {"agree": 1, "disagree": 0, "too_close_to_tell": 2}, "mean_difference": -0.267, "mean_absolute_difference_as_percent_of_the_mean_size": 20.8, "mean_absolute_difference_in_changes_between_members_as_percent_of_their_mean_size": 166.7}, "r²SCAN-D4 against ωB97M-V": {"on_each_member's_sign": {"agree": 3, "disagree": 0}, "on_each_pair's_order": {"agree": 0, "disagree": 1, "too_close_to_tell": 2}, "mean_difference": -0.867, "mean_absolute_difference_as_percent_of_the_mean_size": 27.1, "mean_absolute_difference_in_changes_between_members_as_percent_of_their_mean_size": 155.6}}}, {"quantity": "log₁₀ K of exchange, with no outer waters", "methods_and_checks": ["Single points in def2-TZVPD and SMD water, with any CCSD(T) in a local approximation (DLPNO) and near its basis limit, on B3LYP-D4's structures and vibrations of the lowest forms that a learned potential proposed, at 25 °C. Each species' form was chosen by ωB97M-V, allowing for outer waters, and so needn't be its lowest without them, or in another method. We found too few measured constants of this sort to check it. As a rough guide, this is the check of our binding constants. Against 553 binding constants that were measured, or follow from measured constants, ωB97M-V's values with no outer waters were 9.3 powers of ten off on average (185% of their mean size), with a mean error of +9.3."], "members": [{"member": "Mo", "note": "[MoO₂(C₃H₂O₄)(OH)(H₂O)]⁻ + C₃H₄O₄ ⇌ [MoO₂(C₃H₂O₄)(C₃H₃O₄)(H₂O)]⁻ + H₂O.", "ωB97M-V": -0.9, "PBE0-D3(BJ)": 0.2, "r²SCAN-D4": 0.1, "LC-ωPBE-D3(BJ)": -0.4}, {"member": "Te", "note": "[Te(C₃H₂O₄)(OH)₅]⁻ + C₃H₄O₄ ⇌ [TeO(C₃H₃O₄)₂(OH)₃]⁻ + H₂O.", "ωB97M-V": -5.2, "PBE0-D3(BJ)": -5.1, "r²SCAN-D4": -4.5, "LC-ωPBE-D3(BJ)": -6.0}, {"member": "W", "note": "[WO₂(C₃H₂O₄)(OH)(H₂O)]⁻ + C₃H₄O₄ ⇌ [WO₂(C₃H₃O₄)₂(OH)]⁻ + H₂O.", "ωB97M-V": -1.1, "PBE0-D3(BJ)": 0.0, "r²SCAN-D4": 0.2, "LC-ωPBE-D3(BJ)": -0.6}], "agreement": {"margin": 0.5, "all methods": {"on_each_member's_sign": {"agree": 1, "disagree": 0, "too_close_to_tell": 2}, "on_each_pair's_order": {"agree": 2, "disagree": 0, "too_close_to_tell": 1}}, "PBE0-D3(BJ) against ωB97M-V": {"on_each_member's_sign": {"agree": 1, "disagree": 0, "too_close_to_tell": 2}, "on_each_pair's_order": {"agree": 2, "disagree": 0, "too_close_to_tell": 1}, "mean_difference": 0.767, "mean_absolute_difference_as_percent_of_the_mean_size": 31.9, "mean_absolute_difference_in_changes_between_members_as_percent_of_their_mean_size": 23.3}, "r²SCAN-D4 against ωB97M-V": {"on_each_member's_sign": {"agree": 1, "disagree": 0, "too_close_to_tell": 2}, "on_each_pair's_order": {"agree": 2, "disagree": 0, "too_close_to_tell": 1}, "mean_difference": 1.0, "mean_absolute_difference_as_percent_of_the_mean_size": 41.7, "mean_absolute_difference_in_changes_between_members_as_percent_of_their_mean_size": 14.0}, "LC-ωPBE-D3(BJ) against ωB97M-V": {"on_each_member's_sign": {"agree": 2, "disagree": 0, "too_close_to_tell": 1}, "on_each_pair's_order": {"agree": 2, "disagree": 0, "too_close_to_tell": 1}, "mean_difference": 0.0667, "mean_absolute_difference_as_percent_of_the_mean_size": 25.0, "mean_absolute_difference_in_changes_between_members_as_percent_of_their_mean_size": 30.2}}}, {"quantity": "the product's shortest bond from the centre to that ligand, in Å", "methods_and_checks": ["B3LYP-D4 in C-PCM water, with no outer waters. Each species' form was chosen by ωB97M-V, allowing for outer waters, and so needn't be its lowest without them, or in another method."], "members": [{"member": "Mo", "note": "In [MoO₂(C₃H₂O₄)(C₃H₃O₄)(H₂O)]⁻.", "B3LYP-D4": 1.983}, {"member": "Te", "note": "In [TeO(C₃H₃O₄)₂(OH)₃]⁻.", "B3LYP-D4": 2.13}, {"member": "W", "note": "In [WO₂(C₃H₃O₄)₂(OH)]⁻.", "B3LYP-D4": 2.031}]}]}